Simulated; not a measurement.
{"material": "amorphous GaLaO₃ on GaN", "family": "amorphous insulators on GaN and silicon carbide", "design": {"channel": "GaN", "host": "Ga", "guest": "La", "share": 0.5, "nitrogen": 0}, "what": "one cell of amorphous GaLaO₃", "formula": "Ga21La21O63", "method": "Quenched from the melt with the learned potential PET-MAD, which also gave the vibrations, and relaxed with its cell in r²SCAN (our DFT code). The gap with vibrations is from one snapshot, so its difference from the gap at rest is noisy. A gap is at Γ. It passes over one filled level for every 20 anions, and up to as many empty ones that are spread over fewer than ten atoms. The optical permittivity is from r²SCAN in VASP.", "check_against_measurements": {"summary": "Barriers for holes were compared with 18 photoemission values from three groups, mostly of simple oxides on GaN. A change of insulator within one group's values was 0.63 eV off, against 1.03 eV for predicting no change, but among the metal oxides alone it was hardly better than predicting no change. Barriers for electrons failed the same check (1.6 eV off, no better than no change), and oxynitrides, the interface's own dipole and the other properties are unchecked.", "properties": {"barrier for holes": {"bar": "missed, with an error in a change of 0.63 eV, where 0.5 was allowed and predicting no change gives 1.03", "least_change_taken_as_resolved": "0.65 eV"}}, "failed": {"barrier for electrons": "an error in a change of 1.63 eV, against a bar of 0.50 and 1.60 for predicting no change"}}, "known_limit": "Against 12 measured cases on GaN and SiC, ten of this method's conduction edges were within about 0.8 eV, as often high as low. MgO's was about 3 eV too low, and that of an oxide of Al and Ti 1.5 eV too high. So a change in the barrier for electrons between insulators was no better than predicting none.", "caveats": ["By our own rule, a cell is partly crystallised if its cations' strongest Bragg peak is over half a perfect crystal's. Glassy ones have 0.15 to 0.4 of it, and some lie between.", "The hybrid's gaps of these glasses can miss those of real films by about 2 eV either way. Silica's is 9.9 eV against a measured 8.9 (Afanas'ev and Stesmans, 2000), and MgO's barriers on GaN are 2.3 eV for holes and 0.1 for electrons, against a measured 1.2 and 2.8 (Supardan and colleagues, 2019)."], "quench_ps": 14.4, "partly_crystallised": false, "density_g_cm3": 5.667, "optical_permittivity_zz": 3.76, "gap_ev": {"r2scan": 3.551, "hse06": 4.57, "dielectric_dependent_pbe0": 5.453, "dielectric_dependent_pbe0_with_vibrations": 5.133}, "cations": {"Ga": {"anions_around": 4.286, "median_bond_angstrom": 1.867}, "La": {"anions_around": 6.714, "median_bond_angstrom": 2.498}}, "largest_force_left_ev_angstrom": 0.049, "structure_from_learned_potential": {"lattice_angstrom": [[11.713, 0.0, 0.0], [0.0, 11.713, 0.0], [0.0, 0.0, 11.713]], "sites_fractional": [["O", 0.5777, 0.3329, 0.2779], ["O", 0.7949, 0.2425, 0.1543], ["O", 0.3168, 0.0606, 0.6359], ["O", 0.5483, 0.1777, 0.7392], ["O", 0.8972, 0.9544, 0.2714], ["O", 0.2246, 0.2269, 0.4995], ["La", 0.1055, 0.1237, 0.6278], ["La", 0.852, 0.0923, 0.8688], ["La", 0.0453, 0.6307, 0.2907], ["O", 0.8666, 0.0016, 0.0365], ["Ga", 0.441, 0.8163, 0.475], ["O", 0.4546, 0.7648, 0.0665], ["O", 0.2424, 0.8473, 0.9358], ["La", 0.146, 0.4548, 0.6986], ["La", 0.6589, 0.7883, 0.8276], ["O", 0.4578, 0.4427, 0.4576], ["Ga", 0.6544, 0.279, 0.8172], ["La", 0.2823, 0.1477, 0.1439], ["O", 0.6376, 0.9613, 0.7261], ["O", 0.148, 0.9645, 0.1842], ["Ga", 0.1078, 0.2237, 0.9395], ["Ga", 0.7793, 0.6459, 0.2027], ["Ga", 0.1773, 0.9314, 0.3374], ["O", 0.6515, 0.7467, 0.2495], ["O", 0.4498, 0.7523, 0.828], ["O", 0.9382, 0.56, 0.9124], ["Ga", 0.1381, 0.9158, 0.0324], ["O", 0.9936, 0.2351, 0.3089], ["O", 0.3152, 0.0231, 0.3574], ["O", 0.558, 0.3998, 0.7731], ["Ga", 0.9459, 0.9049, 0.6864], ["O", 0.4735, 0.5304, 0.9849], ["O", 0.5201, 0.6819, 0.4871], ["O", 0.406, 0.9972, 0.1372], ["La", 0.1272, 0.3529, 0.3904], ["O", 0.9292, 0.8443, 0.5384], ["Ga", 0.158, 0.7069, 0.9073], ["O", 0.0512, 0.7753, 0.01], ["O", 0.1784, 0.3031, 0.0556], ["Ga", 0.5685, 0.0457, 0.8394], ["O", 0.9554, 0.2389, 0.9695], ["O", 0.1214, 0.6605, 0.7636], ["O", 0.6078, 0.9302, 0.9735], ["La", 0.7142, 0.7935, 0.4647], ["Ga", 0.5962, 0.4895, 0.9014], ["Ga", 0.4028, 0.666, 0.9484], ["Ga", 0.9227, 0.9635, 0.4262], ["O", 0.5975, 0.0454, 0.2401], ["O", 0.1094, 0.9098, 0.6967], ["O", 0.7197, 0.5017, 0.1812], ["La", 0.3765, 0.264, 0.8132], ["O", 0.8459, 0.676, 0.3497], ["Ga", 0.4492, 0.3112, 0.3728], ["La", 0.1163, 0.7475, 0.5665], ["O", 0.765, 0.2436, 0.518], ["O", 0.1607, 0.7777, 0.3652], ["O", 0.4733, 0.1811, 0.4553], ["O", 0.0773, 0.0061, 0.4383], ["O", 0.4168, 0.8137, 0.3085], ["O", 0.4716, 0.5678, 0.2413], ["O", 0.8667, 0.822, 0.7927], ["O", 0.3172, 0.424, 0.7443], ["La", 0.3184, 0.4448, 0.1061], ["Ga", 0.5014, 0.7206, 0.2112], ["O", 0.9462, 0.4595, 0.3694], ["O", 0.5317, 0.9398, 0.4542], ["O", 0.6958, 0.5053, 0.4185], ["O", 0.4174, 0.0147, 0.8855], ["La", 0.8088, 0.3126, 0.3392], ["O", 0.7882, 0.7375, 0.0636], ["Ga", 0.6033, 0.49, 0.2893], ["La", 0.5988, 0.2121, 0.1083], ["O", 0.7095, 0.6957, 0.6308], ["La", 0.5955, 0.5233, 0.6], ["O", 0.8025, 0.2741, 0.7669], ["O", 0.9314, 0.5847, 0.1408], ["O", 0.3174, 0.7928, 0.5631], ["La", 0.3138, 0.896, 0.7464], ["La", 0.9718, 0.1092, 0.1616], ["O", 0.1264, 0.0705, 0.9937], ["O", 0.1893, 0.5283, 0.5179], ["Ga", 0.4531, 0.9175, 0.0118], ["O", 0.7727, 0.9882, 0.4675], ["La", 0.8757, 0.6211, 0.731], ["O", 0.803, 0.4686, 0.6079], ["O", 0.3263, 0.2996, 0.2722], ["O", 0.4141, 0.2616, 0.0279], ["O", 0.6735, 0.3664, 0.9655], ["O", 0.9225, 0.0593, 0.6878], ["Ga", 0.8552, 0.3172, 0.624], ["Ga", 0.924, 0.6804, 0.0115], ["La", 0.7345, 0.9195, 0.1505], ["Ga", 0.3354, 0.1164, 0.4908], ["O", 0.1653, 0.2392, 0.7967], ["Ga", 0.4664, 0.9751, 0.2955], ["La", 0.8564, 0.4067, 0.0327], ["O", 0.0109, 0.3134, 0.5993], ["O", 0.6928, 0.5922, 0.8404], ["O", 0.9684, 0.6159, 0.5516], ["La", 0.3374, 0.5913, 0.4115], ["Ga", 0.8537, 0.5472, 0.4649], ["O", 0.2058, 0.5168, 0.2656], ["La", 0.6358, 0.0942, 0.5574], ["O", 0.2573, 0.6093, 0.9796], ["O", 0.6627, 0.1477, 0.9213]]}, "structure_after_r2scan": {"lattice_angstrom": [[12.056, -0.045, 0.053], [-0.045, 11.794, 0.008], [0.053, 0.008, 11.106]], "sites_fractional": [["O", 0.5917, 0.3373, 0.2726], ["O", 0.7806, 0.1719, 0.1733], ["O", 0.3056, 0.0853, 0.6482], ["O", 0.5579, 0.1715, 0.7324], ["O", 0.9093, 0.9292, 0.2753], ["O", 0.2092, 0.2234, 0.4712], ["La", 0.0986, 0.1271, 0.6246], ["La", 0.8626, 0.1244, 0.8874], ["La", 0.0436, 0.6427, 0.2543], ["O", 0.8869, 0.9994, 0.0328], ["Ga", 0.4354, 0.8028, 0.4802], ["O", 0.4505, 0.7737, 0.0644], ["O", 0.2472, 0.8635, 0.9424], ["La", 0.1493, 0.4603, 0.7487], ["La", 0.6599, 0.7789, 0.8398], ["O", 0.458, 0.431, 0.4754], ["Ga", 0.6473, 0.2776, 0.8185], ["La", 0.2803, 0.1512, 0.1627], ["O", 0.6442, 0.9477, 0.7236], ["O", 0.1546, 0.9718, 0.19], ["Ga", 0.1067, 0.235, 0.9506], ["Ga", 0.776, 0.6638, 0.1717], ["Ga", 0.1807, 0.9244, 0.3458], ["O", 0.6472, 0.755, 0.2369], ["O", 0.455, 0.7552, 0.8176], ["O", 0.9535, 0.5708, 0.8706], ["Ga", 0.1327, 0.929, 0.0302], ["O", 0.9775, 0.2265, 0.3381], ["O", 0.3138, 0.0145, 0.3703], ["O", 0.5514, 0.3984, 0.7689], ["Ga", 0.9635, 0.8986, 0.7159], ["O", 0.479, 0.5443, 0.9852], ["O", 0.5109, 0.6711, 0.4935], ["O", 0.4145, 0.0128, 0.1429], ["La", 0.0913, 0.3757, 0.4135], ["O", 0.9341, 0.8215, 0.569], ["Ga", 0.17, 0.722, 0.9182], ["O", 0.056, 0.7852, 0.0146], ["O", 0.1775, 0.2982, 0.0787], ["Ga", 0.5803, 0.0384, 0.8383], ["O", 0.9614, 0.2759, 0.9755], ["O", 0.1489, 0.6679, 0.7682], ["O", 0.6057, 0.934, 0.9813], ["La", 0.6957, 0.7842, 0.4549], ["Ga", 0.5939, 0.4849, 0.9056], ["Ga", 0.4038, 0.6725, 0.9446], ["Ga", 0.9249, 0.9309, 0.4396], ["O", 0.5963, 0.039, 0.2649], ["O", 0.1179, 0.9077, 0.7076], ["O", 0.7107, 0.5241, 0.1413], ["La", 0.3733, 0.2428, 0.809], ["O", 0.8428, 0.6858, 0.3258], ["Ga", 0.4639, 0.3121, 0.3718], ["La", 0.1231, 0.7341, 0.5661], ["O", 0.7619, 0.2374, 0.5261], ["O", 0.1606, 0.7712, 0.3575], ["O", 0.4694, 0.1773, 0.4546], ["O", 0.0728, 0.9871, 0.4496], ["O", 0.4166, 0.812, 0.3097], ["O", 0.473, 0.5682, 0.2402], ["O", 0.8869, 0.7991, 0.8181], ["O", 0.2947, 0.4157, 0.8569], ["La", 0.3201, 0.4372, 0.0767], ["Ga", 0.5009, 0.7205, 0.209], ["O", 0.9256, 0.4541, 0.315], ["O", 0.5254, 0.9269, 0.4728], ["O", 0.691, 0.5236, 0.3972], ["O", 0.4273, 0.018, 0.8789], ["La", 0.7998, 0.2969, 0.3287], ["O", 0.7817, 0.762, 0.0348], ["Ga", 0.6084, 0.4956, 0.2603], ["La", 0.5843, 0.1947, 0.1119], ["O", 0.7065, 0.6921, 0.6358], ["La", 0.6011, 0.516, 0.5932], ["O", 0.7963, 0.306, 0.7799], ["O", 0.9187, 0.6096, 0.099], ["O", 0.3091, 0.792, 0.564], ["La", 0.3156, 0.9038, 0.7429], ["La", 0.9793, 0.0975, 0.1883], ["O", 0.1154, 0.0809, 0.9967], ["O", 0.2037, 0.5135, 0.5582], ["Ga", 0.4525, 0.9245, 0.0144], ["O", 0.7772, 0.9632, 0.4724], ["La", 0.8794, 0.6267, 0.6889], ["O", 0.8068, 0.4709, 0.5778], ["O", 0.358, 0.3082, 0.2559], ["O", 0.4083, 0.2451, 0.0131], ["O", 0.655, 0.356, 0.9752], ["O", 0.9299, 0.0488, 0.7103], ["Ga", 0.851, 0.3244, 0.6244], ["Ga", 0.9192, 0.7159, 0.9647], ["La", 0.7421, 0.9392, 0.1536], ["Ga", 0.3278, 0.1291, 0.4904], ["O", 0.1602, 0.2386, 0.7965], ["Ga", 0.4631, 0.9714, 0.3062], ["La", 0.8441, 0.445, 0.9857], ["O", 0.0036, 0.3211, 0.6122], ["O", 0.7123, 0.5722, 0.8544], ["O", 0.9851, 0.5992, 0.495], ["La", 0.3338, 0.5673, 0.4142], ["Ga", 0.8504, 0.5479, 0.4199], ["O", 0.1892, 0.5158, 0.2814], ["La", 0.6381, 0.0812, 0.5489], ["O", 0.2629, 0.6263, 0.9972], ["O", 0.6699, 0.1425, 0.9219]]}, "run_times": ["r²SCAN and HSE06 on the channel's crystal in our DFT code (4 atoms): 11 s on 16 vCPUs (Intel Xeon).", "melt, quench and vibrations of the glass with PET-MAD, 6 runs (105 atoms): 1,977 to 2,139 s each on 4 vCPUs (AMD EPYC).", "r²SCAN relaxation of the glass in our DFT code, 6 runs (105 atoms): 121 to 1,697 s each on 16 vCPUs (AMD EPYC).", "levels of the glass in our DFT code, once with HSE06 and twice with dielectric-dependent PBE0, 6 runs (105 atoms): 342 to 593 s each on 16 vCPUs (AMD EPYC, Intel Xeon).", "melt and quench of the insulator on the channel with PET-MAD, 10 runs (287 atoms): 751 to 4,426 s each on 16 vCPUs (AMD EPYC, Intel Xeon).", "r²SCAN relaxation of the stack in our DFT code, 10 runs (377 atoms): 345 to 1,064 s each on 16 vCPUs (AMD EPYC, Intel Xeon)."]}